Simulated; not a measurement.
{"formula": "YCo4As2", "space_group": "P4_2/mnm", "property": "orbital make-up of the electronic states", "method": {"name": "r²SCAN, with Löwdin's projections of the states", "program": "our DFT code", "known_error": "In our tests on 61 crystals, our DFT code and VASP agreed within 0.05 eV on a centre and 1 point on a share nine times in ten, but another choice of orbitals often changes a share by 10 to 60% of itself, and typically moves a centre by 0.1 eV, or by 0.3 for an early metal's d and 0.7 for a metal's p."}, "notes": ["Our DFT code projects the states on free atoms' orbitals, made orthogonal by Löwdin's method, and our own script averages over energy, so counts and shares are approximate.", "A shell's centre is the mean energy of the middle 80% of its filled states, over all its element's atoms, and its marks are the means around their 10% and 90% points. Its count includes its share of the bonds, so a formally empty shell has one too.", "Energies are from the Fermi level, and states are counted down to −12 eV, or −17 for Y 4d, As 4s and As 4p. A shell may have gaps between its marks, so its centre is a mean and needn't be a level. Weight in a distant band can pull a mark far out, and the centre too.", "Densities of states are of both spins, and are converged to about 5%, except beside narrow peaks and in dips. Those at the Fermi level are averaged over about 0.1 eV, so beside a steep edge they take in its tail.", "The rest of the states lies in shells that aren't named, such as most elements' outer s, or in no orbital, as between the atoms. Most metals' empty p shells aren't projected on, so their neighbours' counts and shares take in part of that weight.", "The d shell of Y is wide enough to take in part of the neighbours' states, so its weight in the filled states and at the Fermi level can be too high.", "The remaining notes are on the crystal's structure and ground state.", "r²SCAN puts the magnetic metals Cr, Fe and Co too low in energy beside many of their compounds, so one that has been made can seem unstable, most of all where that element is among its competing phases.", "r²SCAN can give a metal moments that are too large, or that the real one lacks, and can choose the wrong order."], "structure": {"cell": {"a": 7.229, "c": 3.796}, "sites": [["Y", "2a", 0, 0, 0], ["Co", "8i", 0.148, 0.5848, 0], ["As", "4f", 0.2825, 0.2825, 0]], "relaxed_in": "r²SCAN", "starting_structure": "a guess, made by putting other elements into another crystal's structure, and relaxing or resizing it with learned potentials"}, "values": {"filled_shells": {"Y 4d": {"electrons_per_atom": 2.4, "centre_eV": null, "lower_mark_eV": null, "upper_mark_eV": -0.7}, "Co 3d": {"electrons_per_atom": 7.8, "centre_eV": -2.23, "lower_mark_eV": -4.3, "upper_mark_eV": -0.6}, "As 4s": {"electrons_per_atom": 1.5, "centre_eV": -12.3, "lower_mark_eV": -12.9, "upper_mark_eV": -8.3}, "As 4p": {"electrons_per_atom": 3.9, "centre_eV": -4.5, "lower_mark_eV": -6.5, "upper_mark_eV": -1.3}}, "states_at_the_fermi_level_per_eV_per_atom": 0.62, "mean_states_per_eV_per_atom_in_ranges_from_the_fermi_level": {"−1.5 to 0 eV": 1.12, "−0.3 to 0 eV": 0.91, "0 to 0.3 eV": 0.29, "0 to 1.5 eV": 0.64}, "shares_at_the_fermi_level_percent": {"Co 3d": 80, "As 4p": 10, "Y 4d": 5, "As 4s": 1, "the rest": 4}, "states_at_the_fermi_level_per_eV_per_atom_of_its_element": {"Y 4d": 0.22, "Co 3d": 0.88, "As 4s": 0.013, "As 4p": 0.22}}, "ground_state": {"method": "r²SCAN", "program": "our DFT code", "energy_above_hull_meV_per_atom": 107, "magnetic_order": "ferromagnetic"}, "notes_on_the_results": {"notes": ["Part of Y 4d lies far down, among the s bands, which pull its lower mark down to −9.6 eV, and can pull its centre too, which comes out at −3.13 eV, so neither is given as a value.", "Within 1.5 eV of the Fermi level the density of states, per eV and atom and averaged over about 0.1 eV, is highest (1.65) at the lower end of that range. Within 1.5 eV of the Fermi level it is lowest (0.20) at +0.25 eV."]}, "run_times": {"this_property": ["Our DFT code, r²SCAN single point with density of states (14 atoms, 225 k-points, 1,377-point k-mesh for the density of states, spin-polarised): 1.9 min on 16 vCPUs (Intel Xeon)."]}}